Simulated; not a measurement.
{"formula": "Na2Ag2ThSe4", "space_group": "C2/m", "property": "spin–orbit splittings at the band edges", "method": {"name": "r²SCAN with spin–orbit coupling", "program": "dft", "known_error": "In our tests on 11 semiconductors with no atom heavier than tellurium, r²SCAN's split-off energies were typically 5% under the measured ones (in Carrier and Wei, arXiv:cond-mat/0403409), while its gaps are usually too narrow, and its spin splittings have had only one test against measurement (Sakano et al., arXiv:1205.3005)."}, "notes": ["The bands, and so the gap, were made self-consistent with spin–orbit coupling, with no atom moved.", "The crystal has an inversion, which with time reversal keeps every level twofold, so no band's spins are split.", "The remaining notes are on the crystal's structure and ground state.", "r²SCAN+rVV10 puts Cu's and Ag's filled d levels too high, so such a compound's gap is typically 0.6 to 1.1 eV too narrow, and can close."], "values": {"r²SCAN_gap_without_the_coupling_eV": 1.5, "r²SCAN_gap_with_the_coupling_eV": 1.48, "valence_top_at": "Γ", "conduction_bottom_at": "Γ", "valence_spin_splitting_meV": 0, "valence_spin_splitting_coefficient_α_eV_Å": 0, "conduction_spin_splitting_meV": 0, "conduction_spin_splitting_coefficient_α_eV_Å": 0}, "structure": {"cell": {"a": 15.217, "b": 4.205, "c": 7.728, "beta": 115.9}, "sites": [["Na", "4i", 0.1407, 0, 0.5598], ["Ag", "4i", 0.3167, 0, 0.0123], ["Th", "2a", 0, 0, 0], ["Se", "4i", 0.2124, 0, 0.23], ["Se", "4i", 0.4982, 0, 0.7348]], "relaxed_in": "r²SCAN+rVV10", "starting_structure": "a calculated one from the Alexandria database"}, "ground_state": {"method": "r²SCAN+rVV10", "program": "dft", "energy_above_hull_meV_per_atom": 34, "magnetic_order": "none"}, "notes_on_the_results": {"notes": ["Without the coupling, neither edge is a threefold level that lies clear of the other bands, so no split-off energy is given."]}, "run_times": {"this_property": ["r²SCAN single point, 2 runs (9 atoms): 11 s (48 k-points) and 23 s (200 k-points) on 4 vCPUs (Intel Xeon).", "r²SCAN single point with band energies, 2 runs (9 atoms, 48 k-points): 10 s (bands at 5 k-points) and 29 s (bands at 91 k-points) on 4 vCPUs (Intel Xeon).", "r²SCAN+SOC single point with band energies (9 atoms, 48 k-points, with a search for the band edges over many further k-points): 20 s on 16 vCPUs (Intel Xeon).", "Together these used 10 vCPU-minutes."]}}